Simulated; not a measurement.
{"property": "capture of carriers at a defect's level", "host": "β-Si₃N₄", "formula": "Si3N4", "space_group": "P6_3/m", "defect": "O on a site of N next to an interstitial H", "symbol": "O_N–H_i", "level": "(-1/-2)", "lies_on": "site 2 of N's 2 kinds (3 Si at a mean 1.74 Å in the crystal)", "method": "Every value is calculated by DFT, and not measured, in our plane-wave PAW DFT code. Each is under its method's name: the screened hybrid HSE06; DD-r²SCAN, which is r²SCAN with a share of 1/ε∞ = 0.248 of unscreened exact exchange; the middle-range hybrid HISS; or plain r²SCAN, whose gap is too narrow. The cell has 168 sites, on r²SCAN's lattice, with one mean-value k-point and smooth cutoffs centred on 510 eV (HSE06 and HISS) and 540 eV (DD-r²SCAN and r²SCAN). Each charge's start came from a search of many sites, shapes and spins in r²SCAN and HSE06, on an earlier build. HSE06 relaxed those starts. To find two states that a downhill path joins, one charge's structure is then given the other charge and relaxed. Each method relaxed both states at those spins, and followed each along the line through the minima, with closed shells kept unpolarised. Lower electronic states were searched for at both minima's structures, and not at the other points. The points take a looser SCF tolerance than the default, which moved a test's energy by under 0.2 meV. Where the carrier leaves its orbital on the defect, the difference of the two curves is extended as a straight line. Levels have Kumagai and Oba's correction (Phys. Rev. B 89, 195205), and count from that method's own band edges. The ions beyond the cell are added, as a second vibration that a point charge displaces, to the relaxation energies, Huang–Rhys factors, light, barriers and cross-sections. Cross-sections follow Alkauskas, Yan and Van de Walle (Phys. Rev. B 90, 075202), on each method's anharmonic curves. All take HSE06's electron–phonon coupling with the bands within 26 meV of the edge, uncorrected for the cell's charge, and a point charge's Sommerfeld factor at HSE06's harmonic mean mass. That analysis is by our own code. There is no spin–orbit coupling, dispersion term, vibrational entropy or narrowing of the gap by vibrations.", "lab_check": {"result": "This kind missed most of the marks that were set before it was compared with measurements. Only its levels passed. The figures are HSE06's, mostly for Si, Ge and GaN, and no gate oxide or silicon nitride was checked.", "levels": "Passed in HSE06 and DD-r²SCAN, and missed in the other two. 55 of 57 were found, and missed by 0.13 eV on average (10% of the gap), and by up to 0.67. DD-r²SCAN's missed by 0.13, HISS's by 0.18 and r²SCAN's by 0.28. Differences within a host missed by 0.14 eV, which is 90% of their mean size, though those over 0.2 eV had the right sign in 93% of pairs. The only three in oxides (Ga₂O₃ and ZnO) were all about 0.4 eV too shallow (34 to 71% of their depth). HSE06's gaps of GaN and AlN are 8% too narrow, and the other hybrids' 5 to 16% too wide. Oxides' gaps may be further off.", "relaxation_energies": "Missed. 20 were too large by 0.17 eV on average (53% of the measured mean), as an offset and not a factor, and the other hybrids' were larger still. In GaN about 0.07 eV of that comes from how the measured ones are defined. Changes within a host were good to 28%, and those over 0.1 eV had the right sign in 96% of pairs. Ten phonon energies were 37% too low, largely as they leave out the ions beyond the cell.", "light": "Missed. All 16 energies were too low, by 0.45 eV on average (17%; DD-r²SCAN's missed by 12% and HISS's by 11%) and by up to 1.3 in ZnO, though changes over 0.2 eV within a host all had the right sign. Ten widths in GaN were within 11% on average, but their order was unreliable.", "cross_sections": "Missed badly. 30 of 44 got a value. The 16 that release under three times their relaxation energy were off by a median factor of 10, and by up to 10⁵. The other 14 were off by a median factor of about 6,000, and by up to 10¹⁰ or more, nearly all too low, as were all 7 at attractive centres.", "barriers": "Missed. The cross-sections' own had a value for only 11, which missed by 0.02 eV on average, or as much as their size. Of the 16 classical barriers on the curves, 8 were under 0.1 eV, and the rest were 0.12 to 2.3 eV. So a high barrier or a small cross-section here doesn't show that the real capture is slow."}, "known_error": "A random sample, of 69 levels of 25 defects, was repeated in HSE06 in a cell about twice as large, at one k-point. In gaps over 2 eV the levels moved by 0.3% of the gap on average, the relaxation energies by 1.5% of their mean and the barriers by 5% of theirs. In narrower gaps those were 1.3%, 7% and 27%, the last mostly in a few cases. Cross-sections typically moved under twofold, but at worst by over 10⁵ (in Ge). By the later, fuller set of those repeats, about one in nine distances between the minima, and one in seven Huang–Rhys factors, moved by 10% or more. Searching 26 crossings in all coordinates changed their barriers by about 20% of their mean, and lowered 5 by over 0.1 eV. In a small cell, VASP's HSE06 repeated 172 sums of the two relaxation energies to 0.3% of their mean in the wider gaps, and to 0.5% in the narrower. In one more it ended in another electronic state, and was 55% higher. A barrier that rests on an extended curve is rough. Searching 61 defects again, with three times the random moves, found a lower state at 7 of their 183 stable charges (4%).", "definitions": "Q is the mass-weighted distance along the straight line from the higher charge's minimum (x = 0) to the lower's (x = 1). A charge's relaxation energy is its energy at the other's structure above its own minimum. Its phonon energy is from the cell's curvature along Q about that minimum, and its Huang–Rhys factor counts the phonons in its relaxation. A barrier on the curves is the least classical energy at which the two states meet, with the carrier at its band's edge. Tunnelling or a crossing off the line can make a real activation energy far lower, and a repulsive centre's field adds to it. Marcus's is (released − λ)²/4λ, for the mean relaxation energy λ, where the two are within twofold. A capture is inverted if it releases more than the final charge's relaxation energy. Light's energies are vertical ones, between the level and that band's edge. They're given where they lie in the gap and both charges keep the carrier on the defect, and don't show that it glows. A width is at half height, for a Gaussian. It takes one vibration along the line for all those in the cell, and so is narrower than they would give wherever soft and stiff ones both take part. A cross-section is for direct capture by many phonons alone, into one final structure, and is the coefficient over √(3kT/m), with the density-of-states mass. It leaves out capture through excited or hydrogen-like states, other vibrations, Auger capture and light, so a real one can be far larger. The carrier is taken to be in its band, though many oxides trap holes by themselves. A host's atom between the sites, with an empty site beside it, has sometimes just swung aside by about 1 Å, with its bonds whole. A small v is a vacancy.", "notes_with_values_in_HSE06_unless_they_name_another_method": ["Some of these results are doubtful; see the notes after them."], "band_gap_eV": {"HSE06": 5.77, "DD-r²SCAN": 6.95, "HISS": 6.62, "r²SCAN": 4.99}, "level_above_valence_band_eV": {"HSE06": 3.9, "DD-r²SCAN": 4.65, "HISS": 4.58, "r²SCAN": 3.38}, "distance_between_the_minima_u½Å": {"HSE06": 5.15, "DD-r²SCAN": 5.24, "HISS": 5.32, "r²SCAN": 4.98}, "longest_move_of_an_atom_Å": {"HSE06": 0.92, "DD-r²SCAN": 0.94, "HISS": 0.96, "r²SCAN": 0.89}, "part_of_each_relaxation_energy_from_ions_beyond_the_cell_eV": 0.21, "states": [{"charge": -1, "net_spin_μB": 1, "structure_in_HSE06": "One H lies between the sites, with 1 Si at 1.53 Å. One O lies 0.72 Å from a 3-fold site of N, with 2 Si at 1.64 to 1.69 Å. Those two atoms are 2.24 Å apart.", "relaxation_energy_eV": {"HSE06": 1.79, "DD-r²SCAN": 1.96, "HISS": 2.02, "r²SCAN": 1.77}, "phonon_energy_meV": {"HSE06": 51, "DD-r²SCAN": 53, "HISS": 54, "r²SCAN": 50}, "Huang_Rhys_factor": {"HSE06": 33.0, "DD-r²SCAN": 35.0, "HISS": 35.0, "r²SCAN": 33.0}}, {"charge": -2, "net_spin_μB": 0, "structure_in_HSE06": "One H lies between the sites, with 1 Si at 1.55 Å. One O lies between the sites, with 3 Si at 1.63 to 2.08 Å. A 3-fold site of N is empty, 1.62 Å from the H and 1.09 Å from the O. Those two atoms are 2.27 Å apart. Of the host's other atoms, these have drawn together: Si–Si from 2.91 to 2.40 Å.", "relaxation_energy_eV": {"HSE06": 2.02, "DD-r²SCAN": 2.08, "HISS": 2.14, "r²SCAN": 1.94}, "phonon_energy_meV": {"HSE06": 41, "DD-r²SCAN": 43, "HISS": 44, "r²SCAN": 41}, "Huang_Rhys_factor": {"HSE06": 45.0, "DD-r²SCAN": 45.0, "HISS": 46.0, "r²SCAN": 44.0}}], "electron_capture": {"reaction": "O_N–H_i(-1) + e⁻ → O_N–H_i(-2)", "centre": "repulsive", "energy_released_eV": {"HSE06": 1.86, "DD-r²SCAN": 2.31, "HISS": 2.05, "r²SCAN": 1.6}, "barrier_on_the_curves_eV": {"HSE06": 0.02, "DD-r²SCAN": 0.05, "HISS": 0.01, "r²SCAN": 0.09}, "Marcus's_barrier_eV": {"HSE06": 0.0, "DD-r²SCAN": 0.01, "HISS": 0.0, "r²SCAN": 0.01}, "emitted_light_eV": {"DD-r²SCAN": 0.22}, "absorbed_light_that_frees_the_carrier_eV": {"HSE06": 3.65, "DD-r²SCAN": 4.27, "HISS": 4.07, "r²SCAN": 3.37}, "direct_multiphonon_cross_section_at_300_K_cm²": {"HSE06": 1.5e-16, "DD-r²SCAN": 7.1e-17, "HISS": 2.1e-16, "r²SCAN": 1.7e-17}, "its_range_among_the_hybrids_in_decades": 0.5, "in_HSE06": {"coupling_eV_per_u½Å": 0.037, "coupling_taken_at": "O_N–H_i(-2)", "Sommerfeld_factor_at_300_K": 0.0019, "coefficient_at_300_K_cm³_per_s": 2e-09, "cross_section_cm²": {"150 K": 2.3e-17, "450 K": 3.3e-16}, "its_activation_energy_near_300_K_eV": 0.06}}, "hole_capture": {"reaction": "O_N–H_i(-2) + h⁺ → O_N–H_i(-1)", "centre": "attractive", "energy_released_eV": {"HSE06": 3.9, "DD-r²SCAN": 4.65, "HISS": 4.58, "r²SCAN": 3.38}, "barrier_on_the_curves_eV": {"DD-r²SCAN": "not found, as too few points count", "HISS": "not found, as too few points count"}, "Marcus's_barrier_eV": {"HSE06": 0.53, "DD-r²SCAN": 0.85, "HISS": 0.75, "r²SCAN": 0.32}, "emitted_light_eV": {"HSE06": 2.11, "DD-r²SCAN": 2.68, "HISS": 2.55, "r²SCAN": 1.62}, "its_width_at_0_K_eV": {"HSE06": 0.51, "DD-r²SCAN": 0.52, "HISS": 0.53, "r²SCAN": 0.5}, "absorbed_light_that_frees_the_carrier_eV": {"DD-r²SCAN": 6.73}, "doubts_on_the_cross_section": "With the coupling at O_N–H_i(-2) instead, HSE06 gives 4.2e-24 cm². An attractive centre often captures much faster through its hydrogen-like states.", "direct_multiphonon_cross_section_at_300_K_cm²": {"HSE06": 6.7e-23, "r²SCAN": 1.3e-19}, "in_HSE06": {"coupling_eV_per_u½Å": 0.015, "coupling_taken_at": "O_N–H_i(-1)", "Sommerfeld_factor_at_300_K": 41.0, "coefficient_at_300_K_cm³_per_s": 7.7e-16, "cross_section_cm²": {"150 K": 5.3e-23, "450 K": 1.6e-22}, "its_activation_energy_near_300_K_eV": 0.03}}, "agreement_between_methods": {"the_level_lies": {"in the gap's upper half": "HSE06, DD-r²SCAN, HISS and r²SCAN"}, "the_lower_barrier_on_the_curves_is": {"the electron's": "HSE06 and r²SCAN"}, "the_electron's_capture_is": {"not inverted": "HSE06, HISS and r²SCAN", "inverted": "DD-r²SCAN"}, "the_hole's_capture_is": {"inverted": "HSE06, DD-r²SCAN, HISS and r²SCAN"}, "range_of_λ_among_the_hybrids_as_percent_of_its_mean": 9}, "atoms_in_HSE06": {"orbital_that_takes_the_carrier": "By Löwdin's projections at x = 0.5 and one k-point, which can make like atoms differ, it has 35% on Si3 (mostly p), 19% on Si1 (mostly p), 12% on O1 (mostly p), 6% on H1 (mostly s) and 6% on N4 (mostly p), and 2% on the half of the atoms that is furthest from the defect.", "bonds_and_near_distances_that_change_most_Å_from_-1_to_-2": ["Si3–O1 1.693 → 2.604", "Si1–O1 2.299 → 1.764", "Si4–O1 2.564 → 2.077", "Si3–Si1 2.654 → 2.403", "Si1–N2 1.826 → 1.962", "Si1–N1 1.739 → 1.844"], "columns": "atom | place at x = 0, in Å from the defect's middle | move to x = 1, in Å | moments at x = 0 and 1, in μB | Bader charges likewise", "nearest_atoms": ["H1 | 0.65 -0.68 -0.62 | -0.11 -0.15 0.09 | 0.06 0.00 | -0.70 -0.73", "O1 | -0.65 0.68 0.62 | -0.33 0.16 -0.84 | 0.09 0.00 | -1.71 -1.70", "Si1 | 0.89 0.75 -1.09 | -0.21 -0.07 0.27 | 0.26 0.00 | 2.64 2.98", "Si2 | -1.67 -0.57 0.30 | -0.07 0.00 -0.17 | 0.02 0.00 | 3.21 3.20", "Si3 | 0.74 0.97 1.55 | 0.19 0.02 -0.01 | 0.22 0.00 | 2.95 1.83", "N1 | 2.58 0.40 -1.29 | -0.12 -0.03 0.10 | 0.04 0.00 | -2.42 -2.38", "N2 | -0.04 0.45 -2.64 | 0.00 -0.05 0.01 | 0.00 0.00 | -2.37 -2.35", "Si4 | -2.68 2.20 0.25 | 0.10 -0.11 -0.06 | 0.00 0.00 | 3.19 3.19", "N3 | 0.92 2.70 1.69 | 0.08 0.05 0.09 | 0.03 0.00 | -2.39 -2.40", "N4 | 2.33 0.23 1.67 | 0.17 0.06 0.08 | 0.06 0.00 | -2.39 -2.41"]}, "curves_in_HSE06": {"columns": "x | Q in u½Å | the cell's energy in eV above its own minimum, of O_N–H_i(-1) | of O_N–H_i(-2). Brackets mark a point that the curve leaves out, as one charge's electrons are changing their state there or before it, and a dash one that wasn't obtained.", "points": ["-0.41 | -2.09 | 2.655 | 4.812", "-0.32 | -1.66 | 1.446 | 3.549", "-0.23 | -1.19 | 0.628 | 2.665", "-0.17 | -0.87 | 0.297 | 2.284", "0.00 | 0.00 | 0.000 | 1.809", "0.12 | 0.64 | 0.089 | 1.693", "0.25 | 1.29 | 0.270 | 1.563", "0.38 | 1.93 | 0.459 | 1.331", "0.50 | 2.57 | 0.628 | 1.001", "0.62 | 3.22 | 0.792 | 0.636", "0.75 | 3.86 | 0.983 | 0.310", "0.88 | 4.50 | 1.237 | 0.083", "1.00 | 5.15 | 1.584 | 0.000", "1.17 | 6.00 | 2.222 | 0.158", "1.32 | 6.80 | 3.033 | 0.610", "1.48 | 7.62 | 4.120 | 1.408", "1.65 | 8.47 | (5.539) | 2.610"]}, "host_crystal": {"primitive_cell_Å": ["0.0000 0.0000 -2.9061", "3.8027 -6.5865 0.0000", "-7.6055 0.0000 0.0000"], "supercell_matrix": [[0, 2, 1], [0, 1, -1], [-4, -1, 0]], "nearest_image_Å": 13.2, "means_over_directions_in_r²SCAN": {"optical_permittivity": 4.02, "static_permittivity": 7.75, "mean_longitudinal_optical_phonon_meV": 130}, "masses_of_one_band_and_valley_in_HSE06": {"electron": {"density_of_states": 0.71, "harmonic_mean": 0.47}, "hole": {"density_of_states": 1.0, "harmonic_mean": 0.96}}}, "notes_on_the_results": {"notes_with_values_in_HSE06_unless_they_name_another_method": ["This O_N–H_i(-1) lies 0.81 eV above the lowest that was found at that charge, which lies on site 1 of N's 2 kinds (3 Si at a mean 1.73 Å in the crystal). The level between the two charges' lowest states, which needs a change of site, is at 4.71 eV from the valence band's edge.", "O_N–H_i(-1) is never the lowest charge (a negative U), by at least 0.58 eV: 0 and -2 are equal at 5.29 eV from the valence band's edge, though their lowest states and its own aren't all on one kind of site.", "In O_N–H_i(-2), O has left its site.", "In the search for starts this pair at -2 lay above its separated parts at every Fermi level, so there it isn't bound, and would last only while they can't move.", "In HSE06, DD-r²SCAN, HISS and r²SCAN an atom moves by over 0.6 Å, so one straight vibration describes the change only roughly."]}, "run_times": ["HSE06 relaxation and search for lower electronic states in our DFT code, 4 runs (169 atoms): 19 to 28 s each on one H100.", "HSE06 in our DFT code: both charges' relaxations, the points of both curves, and the searches for lower electronic states (169 atoms): 159 s on one H100.", "HSE06 relaxation of the perfect supercell, and band edges in the primitive cell, in our DFT code (168 atoms): 12 s on one H200.", "HSE06 electron–phonon couplings with the band edges in our DFT code (169 atoms): 116 s on one H100.", "DD-r²SCAN in our DFT code: both charges' relaxations, the points of both curves, and the searches for lower electronic states (169 atoms): 216 s on one H100.", "DD-r²SCAN relaxation of the perfect supercell, and band edges in the primitive cell, in our DFT code (168 atoms): 16 s on one H200.", "HISS in our DFT code: both charges' relaxations, the points of both curves, and the searches for lower electronic states (169 atoms): 334 s on one H100.", "HISS relaxation of the perfect supercell, and band edges in the primitive cell, in our DFT code (168 atoms): 27 s on one H200.", "r²SCAN in our DFT code: both charges' relaxations, the points of both curves, and the searches for lower electronic states (169 atoms): 865 s on 32 vCPUs (Intel Xeon 6975P-C).", "r²SCAN relaxation of the perfect supercell, and band edges in the primitive cell, in our DFT code (168 atoms): 9 s on 32 vCPUs (AMD EPYC)."]}